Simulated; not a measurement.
{"formula": "Mn2CoNi9", "space_group": "P4/mmm", "property": "magnetic ground state among collinear orders", "method": {"name": "r²SCAN", "program": "dft", "known_error": "On metals of V to Ni other than oxides and halides in our tests, it told rightly whether a magnet has a net moment or is an antiferromagnet in 82 of 96, made strong magnets' net moments 14% too large on average, and gave moments to 13 of 22 that have no magnetic order. Its competing phases and elements may have used any of our builds. Put on one zero, their energies agreed within 0.13 meV per atom in nine of ten, but about one magnetic run in fifty ended in another state."}, "notes": ["The moments are spins alone, and a site's is that within a sphere whose radius is about 0.4 of its atom's shortest bond.", "A label such as Ni1 counts that element's sites, in the structure's order.", "Moments that are too large can reverse the polarisation's sign, as they do in iron.", "r²SCAN puts the magnetic metals Cr, Fe and Co too low in energy beside many of their compounds, so one that has been made can seem unstable, most of all where that element is among its competing phases.", "In our tests r²SCAN made most magnetic metals' net moments too large, a few by over half. A weak moment can be several times too large, and even a large one may not be real."], "caution": "Some of these results are doubtful; see the notes after them.", "structure": {"cell": {"a": 3.528, "c": 10.615}, "sites": [["Mn", "2g", 0, 0, 0.3327], ["Co", "1a", 0, 0, 0], ["Ni", "1c", 0.5, 0.5, 0], ["Ni", "2e", 0, 0.5, 0.5], ["Ni", "2h", 0.5, 0.5, 0.3305], ["Ni", "4i", 0, 0.5, 0.1608]], "relaxed_in": "r²SCAN", "starting_structure": "a calculated one from the Alexandria database"}, "values": {"magnetic_order": "ferromagnetic", "kind_of_order_is_decided_in_this_method": true, "net_moment_μB_per_formula_unit": 15.73, "magnetisation_T": 1.39, "site_moments_μB": {"Mn": 3.57, "Co": 2.17, "Ni1": 0.8, "Ni2": 0.76, "Ni3": 0.78, "Ni4": 0.8}, "spin_polarisation_at_fermi_level_percent": -57, "list_of_orders": [{"order": "parallel spins", "energy_meV_per_magnetic_atom": 0}, {"order": "spins opposed in none of the Co–Mn pairs at 3.52 Å, none of the Co–Co pairs at 3.53 Å and 1/5 of the Mn–Mn pairs at 3.53 Å", "energy_meV_per_magnetic_atom": 41}, {"order": "spins opposed in none of the Co–Mn pairs at 3.52 Å, 1/4 of the Co–Co pairs at 3.53 Å and 1/5 of the Mn–Mn pairs at 3.53 Å", "energy_meV_per_magnetic_atom": 55}, {"order": "Co opposed to Mn (spins opposed in all of the Co–Mn pairs at 3.52 Å, none of the Co–Co pairs at 3.53 Å and none of the Mn–Mn pairs at 3.53 Å)", "energy_meV_per_magnetic_atom": 69}]}, "ground_state": {"method": "r²SCAN", "program": "dft", "energy_above_hull_meV_per_atom": 3}, "notes_on_the_results": {"notes": ["By their coarse meshes of k-points, the list's energies can be several meV off.", "The polarisation is averaged over about 0.1 eV, and is negative since it favours the minority spin.", "This is the lowest state found from 15 collinear starts. The list's distances and energies, per Mn or Co or Ni atom, are from rougher runs with fewer k-points, on the structure relaxed from parallel spins. With the two compared states relaxed and with the full k-points, the best other state lies 38 meV per Mn or Co or Ni atom higher. The list leaves out further states, from +63 up."]}}